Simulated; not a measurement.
{"what": "The passage of one Rh atom through monolayer 1H-WS₂ with a vacancy of one W and three of its S neighbours (cut from the upper face).", "series": ["Metals through monolayer 1H-WS₂ with a vacancy of one W and three of its S neighbours (cut from the upper face) (the metal changes)", "Rh through openings in monolayer 1H-WS₂ (the opening changes)"], "method": "Plane-wave PAW DFT in our DFT code, with a smooth cutoff about 450 eV, Gaussian smearing of 0.01 eV, a dipole correction and a search for lower electronic states at each minimum and top. Structures, and every value that names no other method, are from r²SCAN+rVV10 on Γ alone, at its own lattice constant. The values of HSE06+rVV10, rev-vdW-DF2, RPBE are single points at those structures, and not their own minima or saddles. HSE06's rVV10 has our DFT code's own fitted damping. RPBE has no dispersion. Each value under energies includes the change that r²SCAN+rVV10 gave on a Γ-centred 3×3 k-mesh. The periodic cell is neutral, with one guest, and the sheet free-standing, with no substrate, metal film or field. Energies are static, with no zero-point or thermal terms, and with collinear spin and no spin–orbit coupling.", "search": "The learned potential PET-MAD-S 1.6 proposed the structures: it dropped the atom on up to ten spots of each face (or of one, where they're alike) and put it at 16 random places in the sheet, all within 2.4 Å of the defect's middle. The minima and tops given here were then relaxed in r²SCAN+rVV10, with every atom free and the cell fixed, the tops by a climbing elastic band. The atom was also dropped into the widest channel in r²SCAN+rVV10 itself. The path is the lowest over all those hops, which may be joined through copies by symmetry. Hops that looked far lower than the highest weren't climbed. No path was tried on which the atom stays behind in place of one of the sheet's, so a lower route may exist. Bands were split at their relaxed dips, which then count as stops.", "lab_check": "The barriers are unchecked, as we found no measured one for a metal's passage through a known opening. Against related measurements, mostly on supported sheets or bulk crystals, r²SCAN+rVV10 missed two of our marks. Taking a top under the free atom's energy plus 0.3 eV as passable, it gave 4 of 5 reported outcomes (3 of them inferred with DFT's help), but not the only one that was blocked, Au at bilayer silica. For K on graphene it gave a binding 46% (0.46 eV) stronger, and a height just over 7% lower, than those on graphite, against marks of 25% and 7%. It met our marks on 6 bond lengths in graphene's holes (1.2% off on average; 4 are EXAFS fits of N-doped carbon powders) and on adatoms' sites and magnetism (5 of 6 right, but not Co's site).", "known_errors": "The search can miss a lower path or minimum. A second one, with other random starts and twice the effort, moved 5 of 58 random cases' barriers by over 0.1 eV: one down by 0.4 eV (53%), and four up by 8 to 14%. Another learned potential led DFT to a barrier over 0.1 eV lower in 2 of 27 (by 4 to 5%), and to such a deeper minimum in 1 of 28 (by 7% of its binding). Cells about twice as large moved 10 barriers by 0.05 eV on average (1.5% of their mean, but 45% of the smallest), and their binding energies by up to 7%, though the cases that depend most on the k-mesh weren't among them. In 4 cases VASP, on the same structures, differed by up to 0.02 eV in the barrier (at most 8%) and up to 0.13 eV in the binding energy (29% of that one).", "definitions": "A minimum counts if the guest has pulled none of the sheet's atoms from its place and lies within 3.2 Å of the defect's axis, or else only where no other was found. A landing is the lowest such one that an atom dropped from that side relaxed into, which can lie within the sheet, or at which the proposed paths stopped at over 2.1 Å from the middle on that side, if the way from there has the same top. A barrier is the path's top over that landing, so it leaves out the energy to get away again afterwards. The binding energy is the free atom's and the empty sheet's, less that of the deepest minimum that counts, which needn't lie on the path. A height is over the sheet's middle plane, as that lies about the atom. The solid metal is fcc Rh.", "empty_sheet": {"cell": "W26S51", "unstrained_lattice_constant_A": 3.17, "faces_are_alike": false, "widest_straight_channel_radius_to_the_nuclei_A": 1.7, "cell_moment_muB": {"r²SCAN+rVV10": 0.0, "HSE06+rVV10": 0.0, "rev-vdW-DF2": 0.0, "RPBE": 0.0}, "highest_filled_and_lowest_empty_level_from_the_upper_vacuum_eV": {"r²SCAN+rVV10": [-5.67, -4.69], "HSE06+rVV10": [-5.92, -4.55]}, "about": "This is the lowest form that was found from starts near the plain cut. One whose atoms have hopped to other sites could be lower.", "largest_move_as_the_opening_relaxed_A": 2.45, "rebuilt": "Its lowest form that was found, which is used here, has moved one S from a height of -1.6 to 0.8 Å."}, "free_atom_moment_muB": {"r²SCAN+rVV10": 3.0, "HSE06+rVV10": 3.0, "rev-vdW-DF2": 3.0, "RPBE": 3.0}, "outcome": "The lowest drop from below turned the rebuilt opening over, by moving one of its atoms across the sheet. The guest can pass without that, so the lower landing is taken instead as another drop's minimum, which is 0.03 eV higher in r²SCAN+rVV10 on the coarser k-mesh. In r²SCAN+rVV10 the opening holds the atom 4.0 eV more tightly than the perfect sheet does, so getting away costs more than passing.", "energies": {"barrier_from_above_eV": {"r²SCAN+rVV10": 0.07, "HSE06+rVV10": 0.11, "rev-vdW-DF2": 0.02, "RPBE": 0.0}, "barrier_from_below_eV": {"r²SCAN+rVV10": 0.04, "HSE06+rVV10": 0.04, "rev-vdW-DF2": 0.03, "RPBE": 0.02}, "binding_energy_eV": {"r²SCAN+rVV10": 6.72, "HSE06+rVV10": 6.33, "rev-vdW-DF2": 7.07, "RPBE": 6.04}, "top_over_the_free_atom_eV": {"r²SCAN+rVV10": -6.65, "HSE06+rVV10": -6.22, "rev-vdW-DF2": -7.05, "RPBE": -6.04}, "deepest_minimum_over_the_solid_metal_eV": {"r²SCAN+rVV10": -0.93}, "top_over_the_solid_metal_eV": {"r²SCAN+rVV10": -0.86}, "deepest_minimum_over_an_adatom_on_the_perfect_sheet_eV": {"r²SCAN+rVV10": -4.04, "HSE06+rVV10": -3.94, "rev-vdW-DF2": -4.08, "RPBE": -3.99}, "top_over_an_adatom_on_the_perfect_sheet_eV": {"r²SCAN+rVV10": -3.97, "HSE06+rVV10": -3.84, "rev-vdW-DF2": -4.06, "RPBE": -3.99}}, "agreement": {"barrier_from_above": "The 4 functionals span 0.11 eV, and agree on the sign.", "binding_energy": "The 4 functionals span 1.03 eV (15% of r²SCAN+rVV10's value), and agree on the sign.", "top_over_the_free_atom": "The 4 functionals span 1.01 eV (15% of r²SCAN+rVV10's value), and agree on the sign."}, "landing_from_above": {"height_A": -0.03, "nearest_neighbours_A": {"S": [2.28, 2.28, 2.33], "W": [2.85, 2.85, 3.15, 3.15]}, "guest_hirshfeld_moment_muB": 0.1, "guest_bader_charge_e": 0.01, "largest_move_of_a_sheet_atom_A": 0.58, "cell_moment_muB": {"r²SCAN+rVV10": 1.0, "HSE06+rVV10": 1.0, "rev-vdW-DF2": 1.0, "RPBE": 1.0}, "highest_filled_and_lowest_empty_level_from_the_upper_vacuum_eV": {"r²SCAN+rVV10": [-5.55, -5.26], "HSE06+rVV10": [-5.83, -5.19]}}, "landing_from_below": {"height_A": -0.38, "nearest_neighbours_A": {"S": [2.3, 2.3, 2.3], "W": [2.89, 2.9, 3.15, 3.16]}, "guest_hirshfeld_moment_muB": 0.07, "guest_bader_charge_e": -0.01, "largest_move_of_a_sheet_atom_A": 0.73, "cell_moment_muB": {"r²SCAN+rVV10": 1.0, "HSE06+rVV10": 1.0, "rev-vdW-DF2": 1.0, "RPBE": 1.0}, "highest_filled_and_lowest_empty_level_from_the_upper_vacuum_eV": {"r²SCAN+rVV10": [-5.59, -5.25], "HSE06+rVV10": [-5.8, -5.18]}}, "top_of_the_path": {"height_A": -0.23, "nearest_neighbours_A": {"S": [2.28, 2.28, 2.32], "W": [3.06, 3.06, 3.12, 3.12, 3.13, 3.14]}, "guest_hirshfeld_moment_muB": 0.11, "guest_bader_charge_e": 0.01, "largest_move_of_a_sheet_atom_A": 0.66, "cell_moment_muB": {"r²SCAN+rVV10": 1.0, "HSE06+rVV10": 1.0, "rev-vdW-DF2": 1.0, "RPBE": 1.0}, "highest_filled_and_lowest_empty_level_from_the_upper_vacuum_eV": {"r²SCAN+rVV10": [-5.64, -5.24], "HSE06+rVV10": [-5.88, -5.17]}, "energy_of_bending_the_sheet_alone_eV": 1.53}, "path": {"about": "From above to below, in r²SCAN+rVV10, without the finer mesh. Energies count from the landing from above, and the images' include the smearing's entropy.", "steps": [{"minimum_eV": 0.0, "height_A": -0.03, "nearest_neighbours_A": {"S": [2.28, 2.28, 2.33], "W": [2.85, 2.85, 3.15, 3.15]}}, {"hop": "climbed", "top_eV": 0.08, "images_height_A": [-0.03, -0.12, -0.23, -0.33, -0.38], "images_eV": [0.0, 0.04, 0.08, 0.05, 0.03], "images_cell_moment_muB": [1.0, 1.0, 1.0, 1.0, 1.0]}, {"minimum_eV": 0.03, "height_A": -0.38, "nearest_neighbours_A": {"S": [2.3, 2.3, 2.3], "W": [2.89, 2.9, 3.15, 3.16]}}], "crosses_this_far_from_the_axis_A": 0.3}, "structures": {"about": "Cartesian positions in Å, from r²SCAN+rVV10, of the guest and of 24 of the sheet's atoms about its way.", "cell": [[14.265, 8.236, 0.0], [-14.265, 8.236, 0.0], [0.0, 0.0, 17.0]], "empty": ["W 3.17 0.02 -0.01", "S 4.71 -0.87 1.56", "S 4.72 -0.92 -1.58", "S -2.96 1.71 1.44", "S -3.17 1.83 -1.69", "S 1.16 -0.67 0.84", "W -1.57 2.78 -0.19", "S 0.06 1.61 -1.25", "S -1.55 4.51 1.47", "W 1.62 2.80 -0.10", "S 3.09 1.85 1.53", "S 3.17 1.78 -1.62", "S 1.56 4.56 1.51", "W -1.62 -2.80 -0.10", "S -0.05 -3.60 1.53", "S 0.05 -3.64 -1.62", "W 1.57 -2.75 -0.01", "S 3.10 -3.64 1.56", "S 3.16 -3.63 -1.58", "S -3.17 -3.63 1.51", "S -3.15 -3.70 -1.64", "S -4.68 -0.91 1.47", "W -3.19 -0.04 -0.19", "S -1.36 -0.86 -1.25"], "landing_from_above": ["Rh -0.28 0.16 -0.03", "W 3.11 -0.08 0.05", "S 4.72 -0.88 1.60", "S 4.68 -0.95 -1.54", "S -2.96 1.71 1.43", "S -3.16 1.83 -1.69", "S 1.31 -0.76 1.40", "W -1.51 2.73 -0.18", "S 0.05 1.75 -1.64", "S -1.52 4.48 1.46", "W 1.52 2.75 -0.12", "S 3.04 1.83 1.52", "S 3.12 1.70 -1.58", "S 1.53 4.53 1.48", "W -1.62 -2.69 -0.12", "S -0.06 -3.55 1.52", "S 0.09 -3.56 -1.58", "W 1.62 -2.66 0.05", "S 3.12 -3.64 1.60", "S 3.17 -3.58 -1.54", "S -3.15 -3.59 1.48", "S -3.15 -3.68 -1.65", "S -4.64 -0.92 1.46", "W -3.12 -0.06 -0.18", "S -1.49 -0.92 -1.64"], "landing_from_below": ["Rh 0.21 -0.12 -0.32", "W 3.08 -0.04 0.04", "S 4.71 -0.88 1.59", "S 4.66 -0.93 -1.53", "S -2.96 1.71 1.43", "S -3.14 1.81 -1.67", "S 1.40 -0.81 1.51", "W -1.50 2.72 -0.18", "S 0.05 1.74 -1.67", "S -1.52 4.48 1.46", "W 1.50 2.75 -0.12", "S 3.04 1.84 1.52", "S 3.12 1.75 -1.58", "S 1.53 4.52 1.49", "W -1.63 -2.68 -0.12", "S -0.07 -3.56 1.52", "S 0.04 -3.58 -1.58", "W 1.57 -2.65 0.04", "S 3.11 -3.64 1.59", "S 3.13 -3.57 -1.53", "S -3.15 -3.59 1.49", "S -3.15 -3.68 -1.65", "S -4.64 -0.92 1.46", "W -3.11 -0.06 -0.18", "S -1.47 -0.92 -1.67"], "top_of_the_path": ["Rh -0.03 0.02 -0.22", "W 3.07 -0.05 0.04", "S 4.70 -0.88 1.59", "S 4.66 -0.94 -1.53", "S -2.94 1.70 1.42", "S -3.13 1.81 -1.67", "S 1.34 -0.78 1.47", "W -1.48 2.72 -0.17", "S 0.05 1.76 -1.69", "S -1.51 4.48 1.46", "W 1.51 2.75 -0.12", "S 3.03 1.84 1.52", "S 3.12 1.73 -1.58", "S 1.54 4.53 1.49", "W -1.63 -2.68 -0.12", "S -0.08 -3.55 1.52", "S 0.06 -3.56 -1.58", "W 1.58 -2.64 0.04", "S 3.11 -3.63 1.59", "S 3.14 -3.57 -1.53", "S -3.15 -3.59 1.48", "S -3.15 -3.68 -1.66", "S -4.63 -0.93 1.46", "W -3.09 -0.08 -0.17", "S -1.50 -0.93 -1.69"]}, "run_times": ["relaxation with r²SCAN+rVV10 in our DFT code (3 atoms): 5 s on 8 vCPUs (AMD EPYC).", "starting structures, relaxed by the learned potential PET-MAD-S 1.6 (77 atoms): 60 s on 4 vCPUs (AMD EPYC).", "r²SCAN+rVV10 relaxations in our DFT code, with searches for lower electronic states, 29 runs (77 to 78 atoms): 67 to 1,274 s each on 16 vCPUs (AMD EPYC).", "a search for resting places and paths, by the learned potential PET-MAD-S 1.6 (78 atoms): 335 s on 8 vCPUs (AMD EPYC).", "r²SCAN+rVV10 climbing elastic band in our DFT code, with a search for lower electronic states at its top (78 atoms): 1,030 s on 16 vCPUs (AMD EPYC).", "single points in our DFT code, with searches for lower electronic states, by r²SCAN+rVV10, rev-vdW-DF2, RPBE, 5 runs (1 to 78 atoms): 60 to 532 s each on 16 vCPUs (AMD EPYC).", "HSE06+rVV10 single point in our DFT code, started from r²SCAN+rVV10's, with searches for lower electronic states, 3 runs (1 to 78 atoms): 14 to 69 s each on one H200.", "HSE06+rVV10 single point in our DFT code, started from r²SCAN+rVV10's, with searches for lower electronic states, 2 runs (78 atoms): 57 to 78 s each on one H100.", "single points in our DFT code, with searches for lower electronic states, by r²SCAN+rVV10 (77 atoms): 202 s on 16 vCPUs (AMD EPYC).", "r²SCAN+rVV10 relaxation of the solid metal in our DFT code (1 atoms): 10 s on 8 vCPUs (AMD EPYC)."]}